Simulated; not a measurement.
{"formula": "BaPtIn6", "space_group": "P4/mmm", "property": "plasma frequency and Fermi velocity", "method": {"name": "r²SCAN", "program": "The DFT code and BoltzTraP2 26.3.1", "known_error": "In our tests on 28 metals, its plasma frequencies missed the measured ones by 13% in the median and were mostly too high, most of all in the magnets Fe and FeSn, at 1.7 and 2.6 times the measured."}, "notes": ["BoltzTraP2 interpolated the bands from 252 irreducible k-points. The sums over the Fermi surface are at 300 K, without spin–orbit coupling. The plasma frequency is Drude's, unscreened. All electrons are taken to have one mean free path λ, which isn't calculated. Correlations that make electrons heavier are left out."], "values": {"plasma_frequency_eV": 4.75, "rms_fermi_velocity_1e5_m_per_s": 8.88, "resistivity_times_mean_free_path_1e-16_ohm_m2": 19.9, "lowest_plasma_frequency_eV": 3.32, "highest_plasma_frequency_eV": 5.33, "resistivity_times_mean_free_path_along_best_axis_1e-16_ohm_m2": 15.9, "resistivity_times_mean_free_path_along_worst_axis_1e-16_ohm_m2": 40.1}, "structure": {"cell": {"a": 4.793, "c": 9.229}, "sites": [["Ba", "1a", 0, 0, 0], ["Pt", "1b", 0, 0, 0.5], ["In", "2h", 0.5, 0.5, 0.1517], ["In", "4i", 0, 0.5, 0.338]], "relaxed_in": "r²SCAN", "starting_structure": "a calculated one from the Open Quantum Materials Database"}, "ground_state": {"method": "r²SCAN", "program": "dft", "energy_above_hull_meV_per_atom": 18, "magnetic_order": "none"}, "notes_on_the_results": {"notes": ["The plasma frequency is 5.33 eV in the ab plane and 3.32 along c, with a root mean square of 4.75. On their own k-mesh, these sums have 0.29 states per eV and atom at the Fermi level.", "The resistivity times λ is 15.9 × 10⁻¹⁶ Ω m² in the ab plane and 40.1 along c, with a harmonic mean of 19.9."]}, "run_times": {"this_property": ["r²SCAN single point with band energies, 2 runs (8 atoms, 192 k-points): 18 s (bands at 50 k-points) and 30 s (bands at 105 k-points) on 4 vCPUs (AMD EPYC).", "r²SCAN single point with band energies, 3 runs (8 atoms, 192 k-points): from 12 s (bands at 252 k-points) to 18 s (bands at 320 k-points) on 16 vCPUs (AMD EPYC), summing to 47 s.", "BoltzTraP2, band interpolation and Boltzmann transport, 3 runs (8 atoms, 4 bands): from 8 s (50 irreducible k-points) to 8 s (252 irreducible k-points) on 4 vCPUs (AMD EPYC), summing to 24 s.", "Together these used 17 vCPU-minutes."]}}